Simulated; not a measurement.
{"property": "binding of a point defect to a dislocation", "host": "GaP", "host_structure": "zinc-blende", "dislocation": "90° Shockley partial", "burgers_vector": "1/6⟨112⟩, 2.23 Å long", "line": "⟨110⟩", "glide_plane": "{111}", "core": "Ga core", "form": "glide set, with the double-period reconstruction", "defect": "Mn in place of Ga", "series": ["Substitutes for Ga, and its vacancy, at the 90° Shockley partial (Ga core; double period) in GaP, by defect", "Mn in place of Ga at the dislocations of GaP, by dislocation"], "definition": "The defect's energy in the perfect crystal less that at its best place found at the core, each over the same cell without it, so that a positive value means attraction. The defect is defined by the atoms added and removed, and may take any shape. The main value has the Fermi level at the middle of each method's own gap, and on each side the charge that HSE06 makes stable there, among those found. The cores' own bands keep their filling.", "cell": "A periodic cell of 576 atoms, 15.4 Å long along the line, has two straight dislocations of opposite sign, joined by a ribbon of intrinsic stacking fault. Each lies 19 Å from the nearest other, and the cell was strained to cancel its mean stress, except along the line. The two cores are chemically unlike, and can carry opposite charges, which shifts each one's electrostatic potential. One dislocation takes the defect.", "method": "Plane-wave PAW DFT in our DFT code, at 0 K, with no vibrations or spin–orbit coupling. Every run has a cutoff of 330 eV (the middle of its fade, and below the program's default for many elements) and Gaussian smearing of 0.01 eV. r²SCAN relaxed the structures, at its own lattice. The values in HSE06 and a dielectric-dependent r²SCAN hybrid (10.7% exact exchange, which is 1/ε∞ in r²SCAN) are single points on those. Each supercell's energy follows our DFT code's search for lower electronic states, magnetic ones included. The reference is a perfect supercell of 576 atoms with the same length along the line. Forces are under 0.02 eV/Å, at the k-point (¼, ¼, ¼). Charged cells have Kumagai and Oba's correction, with r²SCAN's static permittivity (a mean of 11.4), and the two cells are aligned by the potential at the atoms farthest from the cores. A charge counts only where our own test finds its carriers bound to the defect, and not spread through the cell or along a core. A carrier that only a hybrid's own relaxation would trap is missed.", "search": "At the core the learned potential PET-OMat made 64 relaxations, from unlike sites and from random leaps. At each charge of the main search another learned potential relaxed 44 starts. DFT relaxed 26 structures: the lowest of those and some sites picked for their strain or bonding, and at other charges its own lowest and some with a bond opened, and some for their likeness to the crystal's best. The perfect crystal was searched likewise, with 6 in DFT.", "known_errors": "This kind of calculation missed its small check against measurements. In Si, r²SCAN binds neutral O 44% and neutral B 90% more strongly than measured, and neutral Au 53% more weakly, though measurements average over sites. A weaker check of sites, mostly against images of nitride alloys, passed with 9 of 10: in eight cases in GaN, AlN and diamond (four from one experiment) r²SCAN puts the solute on the observed side of the core, as its size alone would, and in GaN it picks the dislocation that gathers more Al, but not the one that gathers more Mg. Binding energies in other hosts, and the charge levels, are unchecked. In 15 repeats, a cell with 1.8 times the atoms changed r²SCAN's binding by 0.025 eV (3%) on average, and by up to 0.08 eV (20%) for a charged dopant in GaAs. In 5, a longer line changed it by 0.016 eV (1%) on average. In 29 random cases, two searches from different seeds, one twice as wide and neither with exchanges of atoms, gave main values within 0.05 eV in 25. For a vacancy and an interstitial in SiC they differed by 0.6 and 0.7 eV (19 and 66%). In 6 cases the energy at some charge differed by over 0.1 eV, so the other charges and the levels are less sure. On 67 bindings in 14 semiconductors, r²SCAN in VASP differed by 0.024 eV (2%) on average, and at most by 0.18 eV (43%), for Cu in InP. That leaves out five in which VASP ended in another spin state, and those in which it gave no value. In 58 tests of r²SCAN, PBEsol and RPBE on small cells, these settings gave forces within 0.5% of those at 600 eV with the default cores.", "doubts": ["A charged defect's binding here includes the electrostatic potential of a charged line, which depends on the distance to the other core, and in a real crystal on its screening."], "charge": {"at_the_core": -1, "in_the_perfect_crystal": -1}, "binding_energy_eV": {"r²SCAN": 0.15, "HSE06": 0.18, "dielectric-dependent r²SCAN hybrid": 0.17}, "agreement": "All find attraction. They span 0.03 eV, or 18% of their mean size.", "by_charge": {"+2": {"r²SCAN at the core": "4 P + 2 Ga at 2.41–3.01 Å, 4.0 μB, but not stable while the clean core is neutral, so the core itself may hold these carriers", "r²SCAN in the perfect crystal": "4 P at 2.36 Å, 2.0 μB, and metastable, as freeing carriers to a band gains 0.14 eV"}, "+1": {"r²SCAN at the core": "3 P at 2.41–2.45 Å, 5.0 μB", "r²SCAN in the perfect crystal": "4 P at 2.36–2.37 Å, 3.0 μB", "binding_eV": {"r²SCAN": 1.47, "HSE06": 2.14}}, "0": {"r²SCAN at the core": "3 P + 1 Ga at 2.32–2.65 Å, 4.0 μB", "r²SCAN in the perfect crystal": "4 P at 2.38 Å, 4.0 μB", "binding_eV": {"r²SCAN": 0.66, "HSE06": 0.88}}, "−1": {"r²SCAN at the core": "4 P at 2.43–2.48 Å, 5.0 μB", "r²SCAN in the perfect crystal": "4 P at 2.40 Å, 5.0 μB", "binding_eV": {"r²SCAN": 0.15, "HSE06": 0.18}}, "−2": {"r²SCAN at the core": "changes the other dislocation's bonds, probably by passing carriers to it", "r²SCAN in the perfect crystal": "leaves electrons in a band"}}, "charge_levels": {"about": "Transitions between the charges that count, in eV above the perfect crystal's valence edge, so with no shallow, hydrogen-like ones. HSE06 has only the charges that r²SCAN makes stable, or nearly so, in or near its gap, at the core or in the crystal. The core's are given only within the window in which the clean core stays neutral, as judged by the clean array's bands and by opening a bond to trap two carriers.", "r²SCAN": {"crystal's_gap": 1.85, "in_the_perfect_crystal": {"+1/0": 0.01, "0/−1": 0.26}, "window": [0.45, 1.27], "at_the_core": {"+1/−1": 0.79}, "binding_eV_with_the_Fermi_level_at_the_window's_ends": [0.83, 0.15]}, "HSE06": {"crystal's_gap": 2.23, "in_the_perfect_crystal": {"0/−1": 0.23}, "window": [0.75, 1.72], "at_the_core": {"+1/−1": 1.09}, "binding_eV_with_the_Fermi_level_at_the_window's_ends": [0.85, 0.18]}}, "by_place": {"about": "r²SCAN's binding at each unlike place that it relaxed, with the charge 0 there and in the perfect crystal. It leaves out 2 where the defect didn't hold that charge or the other dislocation changed, which may be lower.", "columns": ["x from the core's middle (Å)", "y", "the clean site's volume (% over the crystal's)", "nearest atoms", "binding (eV)"], "rows": [[0.4, 0.7, 2.1, "3 P + 1 Ga at 2.32–2.65 Å", 0.66], [-0.6, 0.7, 1.6, "3 P + 1 Ga at 2.32–2.64 Å", 0.64], [-0.7, 0.6, 2.1, "3 P + 1 Ga at 2.35–2.64 Å", 0.6], [-0.2, -2.5, 7.1, "4 P at 2.39–2.47 Å", 0.6], [0.4, 0.6, 1.6, "3 P + 1 Ga at 2.35–2.65 Å", 0.56], [2.0, 3.6, -5.1, "4 P at 2.33–2.39 Å", 0.06]]}, "structures_in_r²SCAN": {"about": "Of the main states. Atoms are given in Å from the guest, with z along the line, and at the core y normal to {111}. The crystal's nearest neighbours are 2.36 Å apart. A Löwdin charge depends on its basis, and suits only a comparison of the two places.", "clean_core": {"period_ang": 7.71, "in_7.71_ang_of_line": {"rings_of_3_4_5_or_7_atoms": {"5": 4, "7": 8}, "atoms_without_their_four_usual_neighbours": {"Ga bonded to 1 Ga and 3 P": 4}}, "shortest_and_longest_bonds_ang": {"Ga–P": [2.31, 2.51], "Ga–Ga": [2.46, 2.46]}, "least_and_greatest_bond_angle_deg": [93, 137]}, "at_the_core": {"ang_from_the_core's_middle": 2.5, "side": "away from the extra half-plane (stretched)", "clean_site's_Voronoi_volume_percent_over_the_crystal's": 7.1, "clean_site's_neighbours": {"P": 4}, "electron's_potential_energy_at_the_clean_site_over_the_far_atoms'_eV": 0.12, "nearest_atoms": "4 P at 2.43–2.48 Å", "ang_off_its_site": 0.05, "host_atoms_that_moved_over_0.3_bonds": 0, "Lowdin_charge_e": 1.09, "moment_added_to_the_cell_muB": 5.0, "guest's_Hirshfeld_moment_muB": 4.34, "charge_correction_eV": 0.06, "atoms": ["Mn 0.00 0.00 0.00", "P -0.73 2.30 -0.29", "P -2.29 -0.83 0.09", "P 1.37 -0.77 -1.88", "P 1.40 -0.80 1.88", "Ga 0.68 3.22 1.31", "Ga 0.35 0.00 3.82", "Ga -2.19 -3.17 0.08", "Ga 0.35 0.00 -3.85", "Ga 1.29 -3.13 -1.88", "Ga -3.43 -0.04 -1.83", "Ga 1.30 -3.15 1.96", "Ga -3.40 -0.03 2.02", "Ga 3.65 -0.05 -1.85", "Ga -0.51 3.24 -2.46", "Ga 3.69 -0.07 1.99", "Ga -2.87 3.09 0.10"]}, "in_the_perfect_crystal": {"nearest_atoms": "4 P at 2.40 Å", "ang_off_its_site": 0.0, "host_atoms_that_moved_over_0.3_bonds": 0, "Lowdin_charge_e": 1.06, "moment_added_to_the_cell_muB": 5.0, "guest's_Hirshfeld_moment_muB": 4.25, "charge_correction_eV": 0.06, "atoms": ["Mn 0.00 0.00 0.00", "P 1.13 -0.80 -1.95", "P 1.13 -0.80 1.95", "P 0.00 2.40 0.00", "P -2.26 -0.80 0.00", "Ga 0.02 -0.02 -3.85", "Ga 0.02 -0.02 3.85", "Ga -3.35 -0.02 -1.91", "Ga -1.10 3.16 -1.91", "Ga -3.34 -0.02 1.91", "Ga -1.10 3.16 1.91", "Ga 2.21 3.16 0.00", "Ga -2.24 -3.13 0.00", "Ga 3.33 -0.02 -1.94", "Ga 1.13 -3.13 -1.94", "Ga 3.33 -0.02 1.94", "Ga 1.13 -3.13 1.94"]}}, "run_times": ["r²SCAN relaxation of the host alone in the dipole's cell, with a search for lower electronic states, in our DFT code (576 atoms): 44 s on one H200.", "a search of a defect's sites and shapes, with the learned potential PET-OMat, 2 runs (576 atoms): 99 to 228 s each on 16 vCPUs (AMD EPYC, Intel Xeon).", "r²SCAN relaxation of the defect in the dipole's cell, with a search for lower electronic states, in our DFT code, 26 runs (576 atoms): 78 to 224 s each on one H100.", "relaxations with a learned potential, and not DFT, 9 runs (576 atoms): 4 to 11 s each on one shared H100.", "r²SCAN relaxation of the host after the guest has left, in the dipole's cell, with a search for lower electronic states, in our DFT code, 4 runs (576 atoms): 52 to 64 s each on one H100.", "HSE06 single point of the defect in the dipole's cell, with a search for lower electronic states, in our DFT code, 4 runs (576 atoms): 172 to 219 s each on one H100.", "HSE06 single point of the host alone in the dipole's cell, with a search for lower electronic states, in our DFT code (576 atoms): 79 s on one H200.", "r²SCAN relaxation of carriers that the clean core traps, in the dipole's cell, with a search for lower electronic states, in our DFT code, 2 runs (576 atoms): 54 to 75 s each on one H200.", "HSE06 single point of carriers that the clean core traps, in the dipole's cell, with a search for lower electronic states, in our DFT code (576 atoms): 81 s on one H200.", "dielectric-dependent r²SCAN hybrid single point of the defect in the dipole's cell, with a search for lower electronic states, in our DFT code, 2 runs (576 atoms): 197 to 207 s each on one H100.", "dielectric-dependent r²SCAN hybrid single point of the host alone in the dipole's cell, with a search for lower electronic states, in our DFT code (576 atoms): 105 s on one H200.", "r²SCAN relaxation of the host alone in the perfect supercell, with a search for lower electronic states, in our DFT code (576 atoms): 35 s on one H200.", "r²SCAN relaxation of the defect in the perfect supercell, with a search for lower electronic states, in our DFT code, 2 runs (576 atoms): 87 to 110 s each on one H100.", "r²SCAN relaxation of the defect in the perfect supercell, with a search for lower electronic states, in our DFT code, 4 runs (576 atoms): 66 to 100 s each on one H200.", "HSE06 single point of the defect in the perfect supercell, with a search for lower electronic states, in our DFT code, 4 runs (576 atoms): 196 to 309 s each on one H200.", "HSE06 single point of the host alone in the perfect supercell, with a search for lower electronic states, in our DFT code (576 atoms): 79 s on one H200.", "dielectric-dependent r²SCAN hybrid single point of the defect in the perfect supercell, with a search for lower electronic states, in our DFT code (576 atoms): 192 s on one H200.", "dielectric-dependent r²SCAN hybrid single point of the host alone in the perfect supercell, with a search for lower electronic states, in our DFT code (576 atoms): 112 s on one H200."]}